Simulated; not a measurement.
{"material": "amorphous Si₆₅Ba₃₅ oxynitride with 55% N", "nominal_atomic_percent": {"Ba": 15.26, "N": 31.03, "O": 25.38, "Si": 28.33}, "how_its_cells_were_made": "The learned potential PET-MAD-S 1.6 cooled 6 melts of about 102 atoms (starting temperature 3400 to 4200 K) at 76 to 93 K/ps, with its pressure corrected to DFT's, to 45% of their starting temperature, and then to 300 K in a few ps. VASP, in r²SCAN+rVV10 without spin, then relaxed each glass's atoms and volume at 0 K. Springs kept the hot anions from pairing. So fast a quench leaves more disorder than a real glass has, and the composition may really crystallise or unmix.", "cell": "Number 3 of 6. One cell's values scatter about the glass's.", "atoms_in_the_cell": {"Ba": 14, "N": 30, "O": 25, "Si": 28}, "structure": {"method": "A learned potential's quench, last relaxed in r²SCAN+rVV10 by our DFT code.", "cubic_cell_side_angstrom": 11.389, "positions_angstrom": {"Ba": [[0.64, 7.57, 11.16], [1.76, 9.93, 8.43], [1.73, 11.14, 3.05], [4.32, 4.4, 6.86], [9.19, 4.44, 2.93], [10.01, 0.59, 0.18], [0.09, 3.5, 6.43], [6.02, 9.51, 2.15], [7.32, 2.18, 6.1], [1.49, 3.83, 1.54], [5.24, 0.67, 9.69], [10.97, 9.16, 5.65], [5.4, 5.68, 3.23], [8.29, 3.4, 9.4]], "N": [[8.09, 1.99, 3.41], [6.29, 4.42, 10.5], [9.1, 11.22, 4.88], [3.1, 4.25, 3.97], [3.12, 3.34, 8.96], [10.43, 4.84, 8.73], [5.43, 2.55, 4.15], [6.94, 10.66, 6.79], [3.68, 5.18, 10.97], [4.94, 9.06, 5.6], [7.5, 8.81, 4.8], [5.89, 9.57, 10.76], [9.79, 10.19, 7.74], [1.79, 5.41, 6.06], [7.71, 7.05, 2.61], [7.4, 6.36, 5.12], [7.01, 7.15, 9.77], [0.37, 7.3, 7.82], [5.93, 1.02, 1.74], [7.0, 5.04, 7.55], [2.95, 7.15, 4.14], [3.52, 8.0, 10.41], [4.53, 9.79, 8.37], [1.14, 4.82, 10.55], [10.75, 1.07, 2.69], [8.94, 6.67, 7.35], [10.01, 7.31, 4.18], [8.37, 8.67, 0.45], [0.67, 5.57, 3.33], [0.88, 8.33, 2.59]], "O": [[2.45, 0.7, 9.7], [9.02, 4.18, 5.72], [4.39, 0.31, 6.6], [4.34, 2.43, 11.27], [10.38, 3.16, 11.02], [4.95, 6.66, 5.7], [7.95, 0.87, 8.65], [2.07, 1.52, 7.25], [0.51, 2.57, 9.0], [6.49, 11.34, 4.2], [1.97, 10.74, 5.74], [10.25, 6.76, 1.57], [6.57, 7.86, 7.36], [2.87, 1.63, 4.82], [2.7, 7.88, 6.76], [3.45, 9.31, 2.5], [8.18, 9.7, 9.43], [3.4, 2.04, 2.37], [8.17, 5.84, 0.38], [10.98, 9.92, 10.22], [2.71, 5.92, 8.5], [5.56, 6.69, 0.58], [3.04, 6.89, 1.48], [5.19, 3.81, 1.52], [9.91, 7.68, 9.49]], "Si": [[9.89, 9.31, 9.2], [8.34, 7.44, 4.11], [6.34, 7.76, 5.74], [9.39, 0.91, 3.62], [4.89, 4.03, 11.25], [7.59, 10.48, 5.13], [2.84, 0.64, 6.1], [11.29, 3.93, 9.88], [2.54, 7.99, 2.68], [3.95, 6.79, 0.11], [6.75, 5.96, 10.98], [4.73, 8.92, 9.75], [6.48, 1.41, 3.31], [7.35, 6.65, 8.15], [8.2, 5.45, 6.33], [11.2, 7.05, 3.01], [4.8, 2.18, 1.47], [10.34, 6.51, 8.31], [3.76, 7.81, 5.52], [1.77, 6.58, 7.28], [7.34, 8.74, 10.55], [8.65, 7.22, 1.25], [8.22, 10.78, 8.0], [2.05, 5.56, 4.38], [2.09, 2.03, 8.87], [3.76, 2.72, 3.92], [2.59, 4.77, 9.69], [5.18, 10.2, 6.86]]}}, "density": {"method": "The volume that VASP's r²SCAN+rVV10 gave after the learned potential's quench.", "known_error": "It was 4% from the measured density (root mean square) in 45 oxide glasses and dense films.", "g_per_cm3": 3.97}, "thermal_conductivity": {"method": "Calculated by the harmonic theory of Allen and Feldman, in r²SCAN+rVV10 without spin, by our plane-wave PAW DFT code. That relaxed the cell's atoms again at its volume, to 0.003 eV/Å, and found its force constants by perturbation theory, at 500 eV and Γ. They were interpolated to 4×4×4 wavevectors, with the long-ranged forces of the Born charges. A mode's diffusivity sums its couplings to the others by the heat flux, and we gave that sum's delta function a Gaussian's standard deviation of 1.4 meV, which is four spacings of the lower half of the modes. The modes have Bose–Einstein statistics, and the structure is frozen at every temperature. Anharmonicity, the long free paths of sound waves, any electrons' heat and a film's interfaces are left out.", "known_error": "It usually reads low, and it failed its check on films. For about 55 bulk oxide glasses at room temperature, it gave a median 0.8 of the measured value, and 0.65 to 1.1 for eight in ten. About a quarter of those were measured as diffusivities, which we multiplied by our own heat capacities. For 19 oxide and nitride films the median was 0.8 too, but that range was 0.5 to 1.6, and it predicted the changes between one laboratory's films no better than assuming none. In–Zn and In–Ga–Zn oxides read 0.45 to 0.75, and no oxide of Hf or Zr could be checked. Other temperatures are nearly unchecked, and the cold values can be much lower still, as Si₃N₄'s was at 100 K.", "at_300_k_w_per_m_k": 0.627, "along_x_y_and_z_at_300_k_w_per_m_k": [0.691, 0.501, 0.688], "by_temperature_w_per_m_k": {"100 K": 0.306, "150 K": 0.427, "200 K": 0.514, "250 K": 0.579, "300 K": 0.627, "400 K": 0.692, "500 K": 0.731, "600 K": 0.757}}, "dielectric_response": {"method": "Perturbation theory in r²SCAN+rVV10 by our DFT code, on a shifted 2×2×2 mesh, with the ions' part from the harmonic modes at Γ. One soft mode can dominate that part in a cell.", "known_error": "These weren't themselves checked against measurements. In 356 oxide cells both constants were a median 2% above those of a method in VASP, whose static constant erred by about 25% against measured oxides. That one was 1.6 to 1.8 times too high for five of nine films with much La or Zr, and only 0.4 to 0.6 of the four highest measured constants, those of Nb₂O₅, SrTa₂O₆, LaLuO₃ and a bismuth borate.", "electronic_dielectric_constant": 3.51, "static_dielectric_constant": 12.3, "mean_born_charges_e": {"Ba": 2.67, "N": -2.35, "O": -2.04, "Si": 3.01}}, "run_times": ["r²SCAN+rVV10 relaxation, perturbation theory with a field and Allen–Feldman sums in our DFT code (97 atoms): 407 s on 16 vCPUs (AMD EPYC)."]}